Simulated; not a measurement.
{"formula": "KNpI6", "space_group": "C2/m", "property": "altermagnetism and spin splitting", "method": {"name": "r²SCAN+rVV10", "program": "dft", "known_error": "Its classing of a given order agreed with a second analysis for all 137 antiferromagnets in our tests, so it is as sure as the calculated order and structure."}, "notes": ["In the calculated order, spins are opposed in all of the Np–Np pairs at 7.39 Å and in none at 7.42 Å. The real crystal's pattern can be another.", "The values leave out spin–orbit coupling.", "The remaining notes are on the crystal's structure and ground state.", "A partly filled 5f shell has several states in r²SCAN, and a calculation can end in one that is up to 0.1 eV per atom above the lowest, with another gap and another ranking of the magnetic orders.", "The moments on neptunium are the spins alone, without the orbital moment, which opposes the spin and is usually as large or larger. The real moments on neptunium, and their order, may be quite different, or they may vanish.", "r²SCAN puts the filled 5f levels of neptunium too high and the empty ones too low, so the real gap may be much wider than r²SCAN's, as it was by 1.5 to 2 eV in our tests of three dioxides.", "r²SCAN+rVV10 can choose the wrong magnetic order, or give one to a crystal that really has none."], "structure": {"cell": {"a": 8.399, "b": 12.164, "c": 7.423, "beta": 106.23}, "sites": [["K", "2a", 0, 0, 0], ["Np", "2d", 0, 0.5, 0.5], ["I", "4i", 0.2425, 0, 0.6947], ["I", "8j", 0.1827, 0.3269, 0.7499]], "relaxed_in": "r²SCAN+rVV10", "starting_structure": "a calculated one from the Alexandria database"}, "values": {"is_altermagnet": false, "largest_spin_moment_within_a_sphere_μB": 2.84}, "ground_state": {"method": "r²SCAN+rVV10", "program": "dft", "energy_above_hull_meV_per_atom": 119, "magnetic_order": "antiferromagnetic"}, "notes_on_the_results": {"notes": ["It isn't an altermagnet, since a translation takes one spin's atoms to the other's, which makes the two spins' bands the same at every k-point. None of the orders that were searched is one."]}}